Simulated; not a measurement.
{"formula": "Ba2V2Te2O11", "space_group": "P2_1/m", "property": "the gap in a hybrid made for molecules, with unscreened exchange at long range", "method": {"name": "a long-range corrected hybrid, starting from the crystal as relaxed in r²SCAN", "program": "dft", "settings": {"hybrid": "CAM-B3LYP"}, "run_in": "CAM-B3LYP", "as_run": ["The DFT code calculated the crystal as relaxed in r²SCAN, with no atom moved, in CAM-B3LYP, which has 19% exact exchange at short range and 65% at long range, with parameters fitted to molecules."], "in_general": "CAM-B3LYP (Yanai et al., 2004) and LC-ωPBE (Vydrov and Scuseria, 2006) lack a crystal's screening. Spin–orbit coupling and zero-point motion are left out. Allowing for those, in our tests CAM-B3LYP's gaps were 1 to 3 eV too wide in semiconductors and main-group oxides, and LC-ωPBE's 4 to 5, reaching 5 and 7 with partly filled d shells. CAM-B3LYP was within about 1 eV in alkali halides and alkaline-earth fluorides. The DFT code gives the levels and the moments. Our own scripts find the band edges, taking levels between the k-mesh's points from a like hybrid of shorter range."}, "notes": ["The DFT code calculated the crystal as relaxed in r²SCAN, with no atom moved, in CAM-B3LYP, which has 19% exact exchange at short range and 65% at long range, with parameters fitted to molecules."], "values": {"band_gap_by_CAM-B3LYP_in_eV": 7.68}, "structure": {"cell": {"a": 7.525, "b": 7.684, "c": 9.629, "beta": 93.81}, "sites": [["Ba", "2e", 0.1313, 0.25, 0.3556], ["Ba", "2e", 0.8662, 0.25, 0.9275], ["V", "2e", 0.3887, 0.25, 0.0754], ["V", "2e", 0.6854, 0.25, 0.5131], ["Te", "4f", 0.289, 0.0359, 0.7382], ["O", "2e", 0.1959, 0.25, 0.6464], ["O", "2e", 0.3385, 0.25, 0.8896], ["O", "2e", 0.4846, 0.25, 0.4346], ["O", "2e", 0.6145, 0.25, 0.1175], ["O", "2e", 0.6787, 0.25, 0.6832], ["O", "4f", 0.082, 0.5195, 0.8195], ["O", "4f", 0.1949, 0.5676, 0.5507], ["O", "4f", 0.2957, 0.0751, 0.1422]], "relaxed_in": "r²SCAN", "starting_structure": "a measured one from the Crystallography Open Database"}, "notes_on_the_results": {"notes": ["Band gap (CAM-B3LYP): 7.68 eV, indirect, from the zone-boundary point k = (0.5, 0, 0) to the zone-boundary point k = (0.5, 0, −0.5). The least direct gap is 7.71 eV, at the zone-boundary point k = (0.5, 0, −0.5). r²SCAN's own gap is 3.55 eV, and its least direct gap is 3.57 eV. Here k is in the reciprocal axes of the conventional cell."]}, "run_times": {"this_calculation": ["CAM-B3LYP single point (34 atoms, 12 k-points): 2.3 min on 16 vCPUs (AMD EPYC).", "The DFT code, double-range-separated hybrid single point with band energies (34 atoms, 12 k-points, bands at 6 k-points): 5.6 min on 16 vCPUs (AMD EPYC).", "Together these used 2.1 vCPU-hours."]}}